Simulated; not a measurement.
{"formula": "V2Te3", "space_group": "R-3c", "property": "orbital make-up of the electronic states", "method": {"name": "r²SCAN, with Löwdin's projections of the states", "program": "our DFT code", "known_error": "In our tests on 61 crystals, our DFT code and VASP agreed within 0.05 eV on a centre and 1 point on a share nine times in ten, but another choice of orbitals often changes a share by 10 to 60% of itself, and typically moves a centre by 0.1 eV, or by 0.3 for an early metal's d and 0.7 for a metal's p."}, "notes": ["Our DFT code projects the states on free atoms' orbitals, made orthogonal by Löwdin's method, and our own script averages over energy, so counts and shares are approximate.", "A shell's centre is the mean energy of the middle 80% of its filled states, over all its element's atoms, and its marks are the means around their 10% and 90% points. Its count includes its share of the bonds, so a formally empty shell has one too.", "Energies are from the Fermi level, and states are counted down to −17 eV. A shell may have gaps between its marks, so its centre is a mean and needn't be a level. Weight in a distant band can pull a mark far out, and the centre too.", "Densities of states are of both spins, and are converged to about 5%, except beside narrow peaks and in dips. Those at the Fermi level are averaged over about 0.1 eV, so beside a steep edge they take in its tail.", "The rest of the states lies in shells that aren't named, such as most elements' outer s, or in no orbital, as between the atoms. Most metals' empty p shells aren't projected on, so their neighbours' counts and shares take in part of that weight.", "These states are calculated without spin–orbit coupling, which would split Te 5p.", "The remaining notes are on the crystal's structure and ground state.", "r²SCAN can give a metal moments that are too large, or that the real one lacks, and can choose the wrong order.", "r²SCAN's large moments on V made several metals' volumes over 5% too large in our tests."], "caution": "The crystal's structure or ground state is in some doubt; see the notes after the results.", "values": {"filled_shells": {"V 3d": {"electrons_per_atom": 3.9, "centre_eV": -1.58, "lower_mark_eV": -3.9, "upper_mark_eV": -0.3}, "Te 5s": {"electrons_per_atom": 1.8, "centre_eV": -11.3, "lower_mark_eV": -12.1, "upper_mark_eV": -9.7}, "Te 5p": {"electrons_per_atom": 4.5, "centre_eV": -2.95, "lower_mark_eV": -4.9, "upper_mark_eV": -1.1}}, "states_at_the_fermi_level_per_eV_per_atom": 0.74, "mean_states_per_eV_per_atom_in_ranges_from_the_fermi_level": {"−1.5 to 0 eV": 0.87, "−0.3 to 0 eV": 0.68, "0 to 0.3 eV": 0.66, "0 to 1.5 eV": 0.47}, "shares_at_the_fermi_level_percent": {"V 3d": 66, "Te 5p": 31, "Te 5s": 1, "the rest": 2}, "states_at_the_fermi_level_per_eV_per_atom_of_its_element": {"V 3d": 1.22, "Te 5s": 0.013, "Te 5p": 0.38}}, "structure": {"cell": {"a": 6.935, "c": 18.14}, "sites": [["V", "12c", 0, 0, 0.1656], ["Te", "18e", 0.3316, 0, 0.25]], "relaxed_in": "r²SCAN", "starting_structure": "a calculated one, made by putting other elements into a structure from the Materials Project or the Crystallography Open Database and relaxing it with the learned potential PET-OMat"}, "ground_state": {"method": "r²SCAN", "program": "our DFT code", "energy_above_hull_meV_per_atom": 27, "magnetic_order": "ferromagnetic"}, "notes_on_the_results": {"notes": ["Within 1.5 eV of the Fermi level the density of states, per eV and atom and averaged over about 0.1 eV, is highest (1.35) at −0.80 eV. Within 1.5 eV of the Fermi level it is lowest (0.074) at +0.45 eV.", "The remaining notes are on the crystal's structure and ground state.", "The search of magnetic orders also led to another form, with space group C2/c and 25.11 Å³ per atom, which is 7 meV per atom lower.", "Another structure of this formula, one built by analogy in space group P-1, lies 23 meV per atom below the crystal."]}, "run_times": {"this_property": ["Our DFT code, r²SCAN single point with density of states (10 atoms, 6×6×6 k-mesh, 12×12×12 k-mesh for the density of states, spin-polarised): 55 s on 16 vCPUs (AMD EPYC)."]}}